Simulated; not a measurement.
{"formula": "LaGaSi", "space_group": "P3m1", "property": "optical response and colour of a metal", "method": {"name": "r²SCAN", "program": "dft", "known_error": "In our tests on 21 metals, its reflectance near 633 nm missed the measured one by 4 percentage points in the median, but by 19 to 28 in copper, TiN and AuAl₂, and in an earlier test by 38 in VN."}, "notes": ["The spectrum is that of independent particles, without local fields or spin–orbit coupling. The free electrons' damping isn't calculated, but taken as 0.1 eV. The transitions between bands are smeared by 0.1 eV, and their lifetimes, which would smooth peaks and dips, are left out.", "A reflectance is a flat surface's at normal incidence, and the colour is that of its mirror reflection in daylight. They and ε are means over polarisations. The film is free-standing and has that mean ε, and the sunlight is AM1.5G. The sphere is far smaller than the wavelength, and a value for a range is a mean over photon energy. The dip is the lowest clear local minimum from 390 to 750 nm, and its place is only rough.", "r²SCAN misplaces the f levels of La, so the transitions from or to them are unreliable.", "The lowest plasmon is taken as the first energy at which ε₁ rises through zero with an ε₂ under 2, or under 5 if that zero is sharp. The strongest peak of energy loss can lie far higher. Over 8 eV ε₁ often grazes zero, so the plasmon can be many eV wide, and another zero could have counted. Its energy hasn't been tested against measurement."], "caution": "The crystal's structure or ground state is in some doubt; see the notes after the results.", "values": {"unscreened_plasma_energy_of_free_electrons_eV": 3.01, "least_unscreened_plasma_energy_over_polarisations_eV": 2.69, "polarisation_of_plasmon_and_onset": "across c", "lowest_plasmon_eV": 13.92, "interband_onset_eV": null, "reflectance_percent": {"450 nm": 42, "550 nm": 49, "633 nm": 52, "650 nm": 52}, "permittivity_at_633_nm": {"ε1": 0.61, "ε2": 18}, "dip_in_reflectance": {"wavelength_nm": 480, "reflectance_percent": 40}, "interband_ε2": {"0.5 eV": 52, "0.75 eV": 40, "1 eV": 34, "1.25 eV": 27, "1.5 eV": 22, "2 eV": 17, "3 eV": 15, "5 eV": 7.3}, "colour_CIELAB": {"L*": 75, "a*": 3, "b*": 7, "C*": 8}, "sunlight_absorbed_by_an_opaque_piece_percent": 47, "daylight_through_a_10_nm_film_percent": 30, "width_of_hyperbolic_range_eV": 0.0, "absorption_of_a_small_sphere_in_water_um2_per_um3": {"400 to 700 nm": 15, "700 to 1350 nm": 5.6}, "mean_interband_ε2_from_800_to_2500_nm": 34}, "structure": {"cell": {"a": 4.162, "c": 4.53}, "sites": [["La", "1a", 0, 0, 0], ["Ga", "1b", "1/3", "2/3", 0.4551], ["Si", "1c", "2/3", "1/3", 0.5363]], "relaxed_in": "r²SCAN", "starting_structure": "a calculated one from the Alexandria database"}, "ground_state": {"method": "r²SCAN", "program": "dft", "energy_above_hull_meV_per_atom": 10, "magnetic_order": "none"}, "notes_on_the_results": {"notes": ["The free electrons' plasma energy is 3.01 eV (3.2 across c and 2.7 along c). The plasmon is given for light polarised across c, where the crystal conducts best. That polarisation's ε₁ first rises through zero at 0.71 eV, but with an ε₂ of 46 that is too damped to count as a plasmon. The lowest zero that is sharp, or has little loss, is the plasmon at 13.92 eV.", "Up to 8 eV, the mean ε₂ of the transitions between bands has a local peak of 16 at 3.4 eV. For light polarised across c, the ε₂ of the transitions between bands is already over 1 at 0.3 eV, the lowest energy that is looked at, so no onset is given. A clear window, in which it stays under 1 just above the plasmon, is looked for only where the plasmon lies under 5 eV.", "At 633 nm, by axis, ε is 2.9 + 18i across c and −4.0 + 16i along c. Depending on the polarisation, it reflects 50% across c and 56% along c, a contrast of 6 points.", "Between 0.5 and 5 eV, a small sphere of it in water absorbs with its most prominent peak at 2.36 eV, where its cross-section for each volume is 21 μm² per μm³ and ε is −1.3 + 6.6i for the polarisation that absorbs most. By 5 eV that cross-section has risen further, to 66. The sphere's plasmon needs ε₁ near −3.5 and a small ε₂.", "From 1.43 eV to 2.42 eV, ε₁ is negative for one polarisation and positive for another, and that is the widest of several such stretches. But to count as hyperbolic it has to be larger in size than ε₂ in both, and no such range is 0.05 eV wide. Within that stretch it comes nearest at 2.08 eV, where ε is 3.7 + 18i across c and −5.4 + 13i along c.", "The remaining notes are on the crystal's structure and ground state.", "The crystal lies 10 meV per atom above another structure of this formula, one from the Materials Project in space group I4_1md."]}, "run_times": {"this_property": ["r²SCAN single point with independent-particle optics (3 atoms, 1,080 k-points, 47 bands, k·p interpolation between the k-points): 35 s on 4 vCPUs (AMD EPYC)."]}}